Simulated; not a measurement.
{"material": "amorphous Si₆₂B₃₈ oxide", "family": "silicate glasses and oxynitrides", "design": {"base": "Si", "second": "B", "second_percent": 38, "third": null, "third_percent": 0, "fourth": null, "fourth_percent": 0, "nitrogen": 0}, "nominal_atomic_percent": {"B": 13.52, "O": 64.41, "Si": 22.06}, "method": "One cell of this glass, which learned potentials quenched from the melt and DFT then relaxed. One cell's values scatter about the glass's. Springs kept the hot anions from pairing. So fast a quench leaves more disorder than a real glass has, and the composition may really crystallise or unmix. VASP then calculated the cells in r²SCAN+rVV10 at one k-point, without spin. A cell counts as relaxed if no force is over 0.15 eV/Å. A learned potential proposes how the ions follow a strain or a field, and directions in which it slides are pinned. That can leave one cell's modulus a fifth too high. The moduli are Voigt's averages, an upper bound. Neighbours are counted within 1.32 times the cation's usual distance to its three nearest anions, and their means are over the cations. The mean bond length averages each kind of bond's median. The formation energy is from the elements' crystals and molecules, whose runs had their own cutoff and k-meshes, with no correction. The electrons' responses are plain r²SCAN's. The spectrum is of independent electrons on a finer mesh, with the empty bands raised by HSE06's shift. Tauc's line is fitted where α is 30,000 to 200,000 per cm, and no gap is given where it ends well below the cells' lowest transitions. The index is at 633 nm, from ε∞ in a finite field, with that spectrum's dispersion.", "check_against_measurements": {"summary": "Against measurements on dense films and bulk glasses of oxides and oxynitrides, this method's mean error, and its root-mean-square error in a change, were: density 1% low and 5% (45 cases); Young's modulus 18% low and 21% (29 cases); index 1% high and 3% (34 cases); dielectric constant κ 3% low and 37% (76 cases); Tauc gap 13% low and 23% (31 cases, and 1 with no value). Over amorphous materials of all sorts, they were 1% high and 2% for 50 bond lengths, and 1% high and 13% for 53 coordination numbers. No formation energy or thermal conductivity was compared.", "properties": {"density": {"bar": "met", "least_change_taken_as_resolved": "12%"}, "Young's modulus": {"bar": "missed, with an error in a change of 21% (23% among films), against a bar of 11% and 64% for predicting no change", "least_change_taken_as_resolved": "26%"}, "refractive index": {"bar": "missed, with an error in a change of 4.1% among films, against a bar of 3.5% and 19% for predicting no change", "least_change_taken_as_resolved": "7%"}, "dielectric constant κ": {"bar": "missed, with an error in a change of 37% (45% among films), against a bar of 15% and 90% for predicting no change", "least_change_taken_as_resolved": "45%"}, "Tauc gap": {"bar": "missed, with an error in a change of 23%, against a bar of 9% and 39% for predicting no change", "least_change_taken_as_resolved": "26%"}, "mean bond length": {"bar": "missed, with an error in a change of 2.7% among films, against a bar of 2% and 22% for predicting no change", "least_change_taken_as_resolved": "4%"}, "mean coordination number": {"bar": "missed, with an error in a change of 13% (15% among films), against a bar of 10% and 69% for predicting no change", "least_change_taken_as_resolved": "17%"}}}, "atoms_in_the_cell": {"B": 14, "O": 65, "Si": 22}, "density_g_per_cm3": 2.096, "youngs_modulus_gpa": 48.211, "mean_coordination": 3.611, "mean_bond_length_angstrom": 1.536, "formation_energy_ev_per_atom": -2.826, "static_dielectric_constant": 3.694, "refractive_index": 1.464, "tauc_gap_ev": 8.227, "bulk_modulus_gpa": 30.753, "shear_modulus_gpa": 19.46, "electronic_dielectric_constant": 2.121, "hse06_gap_between_levels_at_gamma_ev": 7.448, "failures": [], "structure_from_the_learned_potential": {"cubic_cell_side_angstrom": 11.256, "positions_angstrom": {"B": [[7.946, 7.516, 7.961], [8.509, 4.498, 2.217], [6.112, 1.72, 5.322], [3.449, 10.478, 6.817], [8.055, 2.367, 3.552], [6.09, 9.293, 1.42], [2.059, 2.297, 7.473], [1.886, 8.905, 3.024], [7.515, 7.501, 0.951], [1.188, 5.097, 1.387], [2.23, 5.171, 3.582], [11.129, 4.749, 4.48], [0.578, 9.59, 10.196], [3.078, 7.944, 7.146]], "O": [[0.837, 10.931, 10.132], [5.726, 0.331, 9.988], [6.869, 10.103, 0.614], [0.68, 8.396, 3.394], [3.104, 0.125, 5.853], [1.122, 8.812, 11.164], [2.746, 6.926, 6.295], [6.103, 0.431, 5.798], [10.67, 1.092, 5.68], [5.106, 6.968, 5.272], [3.512, 7.642, 8.396], [2.242, 4.894, 2.251], [3.348, 2.64, 7.734], [2.541, 8.251, 2.025], [7.203, 6.354, 0.287], [3.902, 9.62, 10.133], [10.415, 10.56, 3.153], [2.969, 9.213, 6.659], [4.214, 10.889, 7.869], [8.533, 10.857, 5.296], [11.047, 3.374, 4.48], [3.243, 7.24, 10.967], [4.927, 9.832, 1.897], [6.596, 10.96, 3.393], [3.404, 5.312, 4.236], [10.972, 9.028, 9.291], [3.233, 0.825, 10.042], [10.058, 2.627, 10.78], [5.466, 1.144, 1.37], [7.133, 2.141, 4.524], [8.29, 3.69, 3.29], [4.326, 4.84, 6.659], [8.625, 8.259, 0.63], [5.517, 2.855, 10.621], [1.561, 1.297, 4.141], [4.078, 0.645, 3.465], [5.087, 2.563, 5.622], [5.659, 7.778, 9.953], [10.998, 1.51, 1.73], [1.039, 6.31, 0.788], [8.587, 9.964, 9.831], [1.333, 1.558, 8.366], [1.319, 2.164, 10.971], [8.783, 5.83, 2.46], [8.428, 4.028, 0.955], [9.476, 8.062, 3.774], [7.679, 1.61, 0.031], [1.464, 2.728, 6.327], [2.357, 10.025, 3.63], [10.038, 5.538, 4.729], [7.981, 6.859, 9.15], [10.817, 9.664, 5.495], [7.857, 3.635, 9.666], [7.61, 6.615, 4.703], [8.906, 8.443, 7.669], [0.292, 4.09, 1.159], [9.836, 10.834, 7.648], [6.915, 7.261, 7.118], [6.507, 8.039, 1.744], [5.799, 5.247, 9.563], [6.593, 9.094, 5.243], [9.38, 10.868, 0.885], [8.708, 1.353, 2.905], [5.874, 3.16, 7.988], [1.051, 5.38, 4.247]], "Si": [[0.554, 2.103, 5.146], [8.51, 2.978, 10.993], [9.848, 0.458, 2.181], [6.987, 10.621, 4.935], [6.581, 7.509, 5.551], [4.076, 8.049, 9.85], [9.966, 10.944, 6.041], [9.593, 9.568, 8.626], [5.246, 0.044, 2.531], [6.243, 3.705, 9.448], [8.406, 9.813, 0.171], [4.304, 11.035, 9.476], [2.746, 0.192, 4.269], [10.64, 9.168, 3.957], [1.658, 1.042, 9.875], [3.881, 5.983, 5.622], [0.041, 2.605, 0.571], [1.972, 7.639, 0.631], [6.069, 1.417, 11.155], [9.014, 6.511, 3.933], [4.623, 3.296, 6.977], [6.665, 6.513, 10.03]]}}, "structure_relaxed_by_dft": {"cubic_cell_side_angstrom": 11.275, "positions_angstrom": {"B": [[7.95, 7.554, 7.992], [8.488, 4.523, 2.194], [6.121, 1.734, 5.324], [3.424, 10.509, 6.843], [8.07, 2.376, 3.551], [6.134, 9.263, 1.468], [2.06, 2.299, 7.478], [1.889, 8.919, 3.027], [7.581, 7.49, 1.004], [1.192, 5.103, 1.378], [2.245, 5.188, 3.571], [11.148, 4.736, 4.457], [0.582, 9.617, 10.217], [3.069, 7.968, 7.17]], "O": [[0.849, 10.958, 10.17], [5.746, 0.324, 9.992], [6.876, 10.058, 0.606], [0.689, 8.404, 3.42], [3.097, 0.117, 5.851], [1.102, 8.831, 11.194], [2.759, 6.967, 6.287], [6.125, 0.444, 5.804], [10.712, 1.068, 5.673], [5.125, 6.998, 5.288], [3.553, 7.639, 8.398], [2.251, 4.917, 2.238], [3.348, 2.659, 7.73], [2.532, 8.267, 2.016], [7.216, 6.377, 0.306], [3.903, 9.64, 10.123], [10.452, 10.573, 3.161], [2.897, 9.254, 6.744], [4.221, 10.932, 7.869], [8.553, 10.891, 5.305], [11.056, 3.36, 4.478], [3.222, 7.265, 10.968], [4.965, 9.8, 1.943], [6.623, 10.995, 3.396], [3.416, 5.366, 4.224], [11.007, 9.064, 9.292], [3.246, 0.826, 10.054], [10.067, 2.62, 10.816], [5.456, 1.095, 1.349], [7.131, 2.168, 4.513], [8.299, 3.695, 3.256], [4.32, 4.86, 6.647], [8.679, 8.26, 0.654], [5.523, 2.846, 10.632], [1.572, 1.302, 4.129], [4.095, 0.622, 3.47], [5.088, 2.567, 5.634], [5.658, 7.79, 10.002], [11.018, 1.502, 1.729], [1.03, 6.32, 0.781], [8.625, 9.978, 9.865], [1.35, 1.548, 8.378], [1.318, 2.168, 10.984], [8.729, 5.867, 2.452], [8.429, 4.062, 0.926], [9.491, 8.078, 3.76], [7.68, 1.618, 0.061], [1.458, 2.717, 6.328], [2.358, 10.043, 3.63], [10.055, 5.537, 4.67], [7.976, 6.894, 9.182], [10.817, 9.661, 5.51], [7.863, 3.606, 9.672], [7.647, 6.64, 4.753], [8.924, 8.465, 7.697], [0.298, 4.088, 1.162], [9.849, 10.861, 7.662], [6.914, 7.316, 7.146], [6.598, 8.034, 1.837], [5.826, 5.254, 9.61], [6.614, 9.123, 5.243], [9.368, 10.887, 0.911], [8.743, 1.352, 2.936], [5.867, 3.192, 7.999], [1.063, 5.348, 4.242]], "Si": [[0.559, 2.097, 5.139], [8.518, 2.979, 11.013], [9.868, 0.454, 2.196], [7.009, 10.651, 4.94], [6.599, 7.542, 5.572], [4.079, 8.064, 9.861], [9.985, 10.958, 6.053], [9.618, 9.593, 8.644], [5.26, 0.017, 2.535], [6.248, 3.71, 9.465], [8.429, 9.809, 0.184], [4.317, 11.057, 9.478], [2.751, 0.189, 4.266], [10.66, 9.176, 3.964], [1.668, 1.044, 9.892], [3.892, 6.018, 5.618], [0.043, 2.604, 0.575], [1.957, 7.655, 0.623], [6.074, 1.406, 11.169], [9.018, 6.531, 3.927], [4.622, 3.318, 6.977], [6.674, 6.534, 10.076]]}}, "run_times": ["melt and quench on the learned potential PET-MAD-S 1.6 (with VASP's single points, to correct its pressure), 6 runs (101 to 104 atoms): 5,650 to 7,443 s each on 4 vCPUs (AMD EPYC).", "r²SCAN+rVV10 relaxation in VASP, 6 runs (101 to 104 atoms): 232 to 429 s each on 16 vCPUs (AMD EPYC, Intel Xeon).", "r²SCAN response to a field in VASP, 4 runs (101 to 104 atoms): 1,129 to 1,449 s each on 16 vCPUs (AMD EPYC).", "r²SCAN response to a field in VASP (again, by damped steps, as the Born charges had missed their sum rule), 4 runs (101 to 104 atoms): 959 to 2,070 s each on 16 vCPUs (AMD EPYC, Intel Xeon).", "r²SCAN+rVV10 force constants in VASP, 4 runs (101 to 104 atoms): 422 to 773 s each on 16 vCPUs (AMD EPYC, Intel Xeon).", "r²SCAN+rVV10 elastic constants in VASP, 6 runs (101 to 104 atoms): 752 to 1,193 s each on 16 vCPUs (AMD EPYC).", "HSE06 levels in VASP, 4 runs (101 to 104 atoms): 120 to 221 s each on 16 vCPUs (AMD EPYC, Intel Xeon).", "r²SCAN optical spectrum in VASP, 4 runs (101 to 104 atoms): 351 to 750 s each on 16 vCPUs (AMD EPYC, Intel Xeon)."]}